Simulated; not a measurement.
{"formula": "BaV2O6", "space_group": "C222", "property": "a calculation that gave no result", "of": {"calculation": "a search for hops in a learned potential", "settings": {"ion": "O", "by": "interstitial"}}, "method": {"name": "a search for hops in a learned potential, for the crystal as relaxed in r²SCAN", "program": "UPET 0.3.1, and the DFT code"}, "notes": ["The remaining notes are on the crystal's structure and ground state.", "In our tests on thirteen oxides of pentavalent V, the gap in r²SCAN was from 13% narrower than the measured one to 30% wider, and more often wider."], "caution": "The crystal's structure or ground state is in some doubt; see the notes after the results.", "structure": {"cell": {"a": 8.479, "b": 12.667, "c": 7.929}, "sites": [["Ba", "2a", 0, 0, 0], ["Ba", "4h", 0, 0.1638, 0.5], ["V", "4k", 0.25, 0.25, 0.9346], ["V", "8l", 0.176, 0.4265, 0.2599], ["O", "4j", 0, 0.5, 0.2464], ["O", "8l", 0.094, 0.2257, 0.8178], ["O", "8l", 0.1671, 0.001, 0.7005], ["O", "8l", 0.1686, 0.3402, 0.4124], ["O", "8l", 0.2244, 0.3668, 0.0615]], "relaxed_in": "r²SCAN", "starting_structure": "a calculated one from the Materials Project"}, "ground_state": {"method": "r²SCAN", "program": "dft", "energy_above_hull_meV_per_atom": 0, "magnetic_order": "none"}, "notes_on_the_results": {"notes": ["No barrier is given for interstitial O, since the search in the learned potential failed to reach the saddle of a hop that may decide the barrier, and a second search, in PET-OMat, gave no sound path either. So DFT had no sound path to calculate. The search ran in the learned potential PET-MAD, in a supercell of 108 atoms that repeats every 11.6 Å, with the crystal's lattice held. The interstitial and its saddles were then relaxed again in a cell of 324 atoms (17.0 Å), whose energies are given. The potential has no notion of charge. The interstitial can rest in several forms. Form A is at (0.58, 0.20, 0.18), with 1 V at 1.84 Å and 1 O at 1.45 Å. Form B, which is 0.23 eV higher, is at (0.29, 0.06, 0.67), with 1 V at 1.83 Å and 1 O at 1.45 Å. Form C, which is 0.24 eV higher, is at (0.68, 0.26, 0.26), with 1 V at 1.78 Å and 1 O at 1.46 Å. Form D, which is 0.30 eV higher, is at (0.31, 0.33, 0.12), with 2 V at 1.97 to 2.06 Å and 1 O at 1.48 Å. Form E, which is 0.34 eV higher, is at (0.29, 0.20, 0.33), with 1 V at 1.84 Å and 1 O at 1.46 Å. Form F, which is 0.34 eV higher, is a pair of O atoms 2.59 Å apart that share one O5 site. Form G, which is 0.33 eV higher, is at (0.42, 0.07, 0.47), with 1 V at 1.82 Å and 1 O at 1.45 Å. Form H is 0.48 eV higher. Energies are counted from the interstitial's lowest form. The interstitial's lowest hops are one from form A to form C, in which 2 atoms move together, by 1.01 and 0.96 Å, with its saddle at 0.34 eV; one from form G to form E, in which 2 atoms move together, by 1.48 and 0.92 Å, at 0.36 eV; one from form A to form A, in which 2 atoms move, but not in step, by 2.82 and 1.01 Å, at 0.40 eV in the smaller cell; one from form B to form F, in which 3 atoms move together, by 1.38, 1.35 and 0.78 Å, at 0.43 eV; one from form C to form D, in which 2 atoms move together, by 2.55 and 0.96 Å, at 1.23 eV in the smaller cell. A saddle that is given only for the smaller cell couldn't be followed into the larger. Of 80 candidate hops, 14 were followed to a saddle. As the potential relaxes them, without DFT, the hops that it followed to a saddle cross the crystal along a at 2.00 eV, which is at best an upper limit. That figure doesn't count as a value. Halfway along, and roughly relaxed by the potential in the smaller cell, 4 hops whose saddles weren't reached lie at 0.26 eV (though its saddle is probably over 0.34), 0.34 eV, 0.42 eV and 0.45 eV. The search broke down there, so that is no result. Their bands had their highest images at 4.90 eV, 18.26 eV, 3.06 eV and 14.58 eV when given up, which is no result either. The search was then repeated with PET-OMat as the potential. As the potential relaxes them, without DFT, the hops that it followed to a saddle cross the crystal along a at 0.89 eV, which is at best an upper limit. That figure doesn't count as a value. Halfway along, and roughly relaxed by the potential in the smaller cell, 2 hops whose saddles weren't reached lie at 0.35 eV and 0.65 eV. The search broke down there, so that is no result. Their bands had their highest images at 12.88 eV and 1.56 eV when given up, which is no result either. Every barrier, place, length and energy here, but the perfect crystal's, comes from structures that the learned potential relaxed and DFT didn't. Fixed settings of the search for hops, unless a run says otherwise: BFGS relaxes the defect's forms to 0.015 eV/Å or for 150 steps, whichever comes first. Each hop is first relaxed halfway along, in up to 5 of the roomiest ways past the atoms in between. Only hops that may bear on a barrier, and a few more, get a band, by one of those ways. Another way gets one only if its middle lies below that band's top, so a lower way can be missed. A band starts with 5 to 9 images between its ends, and has springs of 1 eV/Å² and the improved tangent. FIRE moves it to 0.3 eV/Å or for 25 steps, and then, with its top image climbing and looser limits for the others, to 0.04 eV/Å or for 80 steps. A band that passes a resting place is split there. A top image that hasn't settled is then moved on its own, by BFGS. A hop is given up if its ends relax to other places, if over 0.12 eV/Å is left on its top image, or if an atom jumps over 2.2 Å between images. In a larger cell BFGS relaxes each form and saddle to 0.01 eV/Å or for 110 steps, with a saddle kept from moving along its band. Any band still running 120 minutes into the search is stopped, and so is any relaxation at 180 minutes. Within one search, any second potential only recalculates the energies, with no atom moved, and its figures aren't given here.", "The remaining notes are on the crystal's structure and ground state.", "Only estimates put some other structures of this formula higher, so one may still be lower. They rest partly on a stored DFT result in the DFT code's r²SCAN+rVV10, shifted by a fit to the scale of the DFT code's r²SCAN, and partly on a structure that a learned potential relaxed, and DFT didn't."]}, "run_times": {"this_calculation": ["The learned potential PET-MAD, relaxations and nudged elastic bands for an interstitial's hops, then single points of the smaller cell in PET-OMat (109 atoms, at least 14 paths, minima and saddles relaxed again with 325 atoms): 2.1 h on 16 vCPUs (AMD EPYC).", "The learned potential PET-OMat, relaxations and nudged elastic bands for an interstitial's hops, then single points of the smaller cell in PET-MAD (109 atoms, at least 16 paths, minima and saddles relaxed again with 325 atoms): 2.1 h on 16 vCPUs (AMD EPYC).", "Together these used 69 vCPU-hours."]}}